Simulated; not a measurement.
{"formula": "WO3", "space_group": "P-42_1m", "property": "point defect", "of": {"defect": "Cl on O's site", "site": ["O", "4e", 0.2437, 0.7437, 0.5093]}, "method": {"name": "r²SCAN supercell at one k-point, searched from several starting structures in PBEsol, relaxed in VASP, given its energies by single points in our DFT code, corrected for its size, and set against HSE06's band edges", "program": "VASP 6.6.1 for the supercells' structures, with our DFT code for their energies, our DFT code for the band edges and the permittivity, and pydefect 0.10.1 for the correction", "known_error": "Twenty donors' levels were 0.15 eV from measured ones on average, but the seven deeper than 0.1 eV were 0.4 off and the worst 1.4; formation energies were 0.5 eV off for Schottky and Frenkel pairs, nearly all in halides, and a like calculation of neutral oxygen vacancies was 0.8 eV off. All those tests but the oxygen vacancies' had VASP's energies for the supercells, and not our DFT code's. The cells weren't relaxed again in our DFT code, which would usually change the energies only slightly."}, "notes": ["Charges from +1 to −1 were calculated, in a supercell of 64 atoms whose images lie 10.7 Å apart. There, at one mean-value k-point, away from Γ, VASP relaxed nine defect structures with PBEsol, and then, with r²SCAN, the best at each charge that the defect held. A relaxation stops, often at its first step in the second functional, once it is predicted to gain under 4 meV more in the first or 8 meV in the second, and that gain is counted. One that runs out of steps may have up to 50 meV left. The size correction (after Kumagai and Oba) uses a static permittivity of 11 to 32 by axis. Of two sites it is on the one that is lowest at a charge of +1, by 0.41 eV in PBEsol. Its other charges were started only there, and on another site its levels may differ.", "Only the nearest neighbours are listed, so longer bonds may be left out. In such a compound of W, HSE06's gap may be too wide as well as too narrow, and the levels' depths err with it. The edges' error also passes into the formation energies of charged states, and of those with a shallow or localised carrier.", "The remaining notes are on the crystal's structure and ground state.", "The gap in r²SCAN is typically 20 to 30% too narrow, by our tests."], "caution": "Some of these results are doubtful; see the notes after them.", "values": {"host_band_gap_eV": 2.48, "stable_charges": [1, 0], "further_charges_may_be_stable": true, "transition_levels": [{"charges": "+1/0", "above_valence_band_eV": 2.47, "below_conduction_band_eV": 0.01, "kind": "shallow donor"}], "formation_energy_with_fermi_level_at_valence_band_top_eV": {"+1": -1.59, "0": 0.87}, "formation_energy_with_fermi_level_in_mid_gap_eV": -0.36, "growth_for_these_energies": {"favours_the_defect": "most", "chemical_potentials_from_elements_at_0_K_eV": {"Cl": -1.2, "O": -2.15}, "in_equilibrium_with": ["Cl₂ gas at 1000 K and 1 bar", "solid W₉O₂₆ (structure by analogy)"]}}, "structure": {"cell": {"a": 7.563, "c": 3.901}, "sites": [["W", "4e", 0.2309, 0.7309, 0.0599], ["O", "4e", 0.2437, 0.7437, 0.5093], ["O", "8f", 0.0057, 0.2509, 0.005]], "relaxed_in": "r²SCAN", "starting_structure": "a calculated one from the Materials Project"}, "ground_state": {"method": "r²SCAN", "program": "our DFT code", "energy_above_hull_meV_per_atom": 0, "magnetic_order": "none"}, "notes_on_the_results": {"notes": ["The perfect crystal gains by a distortion that a defect or a carrier set off in another calculation, so it is probably unstable at 0 K, and these numbers are for the undistorted form.", "Aligned by the mean electrostatic potential, HSE06's valence-band top lies 0.67 eV below r²SCAN's, and its conduction-band bottom 0.28 eV above r²SCAN's, whose gap is 1.52 eV with the supercell's settings. These values leave out spin–orbit coupling, which narrows the ground state's gap by 0.07 eV. Unless it is said below, a deep level stays put while those edges move, so its depth changes by that edge's shift.", "The formation energies and levels are from single points in our DFT code with r²SCAN, at the same k-point, on the structures that VASP relaxed: the perfect cell's and the defect's at a charge of +1. The elements' energies are our DFT code's too, as the chemical potentials are. The structures, the spins, the orbitals that decide which states count and the band masses are VASP's. So are r²SCAN's own gap and band edges above.", "The level (+1/0) is shallow: no deeper state of its electron was found by a search that began in PBEsol, and a hydrogen-like model with a calculated band mass of 0.38 free-electron masses binds it by roughly 0.011 eV.", "At a charge of +1, it has 2 W at 2.40 to 2.45 Å and 4 O at 2.70 to 2.74 Å, where O had 2 W at 1.76 to 2.15 Å and 4 O at 2.68 to 2.76 Å, and lies 0.8 Å off the site.", "At a charge of −1 the extra electrons spread widely from each of the search's usual starting structures that settled in PBEsol, whose conduction band lies too low. So four distorted starting structures were relaxed again at a k-point where that band lies 0.43 eV higher. None gave a settled structure with those electrons localised in the gap. A DX centre isn't ruled out.", "Cl₂ and O₂ are taken as no richer than at 1000 K and 1 bar, and all else is at 0 K. With the Fermi level less than 1.59 eV above the valence-band top its energy is below zero, so it would form until it had pushed the Fermi level back.", "Another form of this crystal is 4 meV per atom lower, so this one may be unstable to a distortion that this supercell can't hold."]}, "run_times": {"this_property": ["Our DFT code, r²SCAN single point, 3 runs: from 10 s (16 atoms, 54 k-points) to 38 s (64 atoms, 1 k-point, charged cell) on 4 vCPUs, summing to 73 s.", "Our DFT code, HSE06 single point with band energies (16 atoms, 54 k-points, bands at 1 k-point): 31 s on 16 vCPUs (AMD EPYC).", "Our DFT code, r²SCAN single point with band energies (16 atoms, 108 k-points, bands at 4 k-points): 14 s on 4 vCPUs (AMD EPYC).", "Our DFT code, r²SCAN DFPT Γ-point phonons, permittivity and Born charges with their ground state (16 atoms, 72 k-points, further k-points of its own for the field's response): 56 s on 16 vCPUs (AMD EPYC).", "pydefect, finite-size charge corrections, 10 runs: 2 to 3 s each on 4 vCPUs (AMD EPYC), summing to 23 s.", "Its runs, timed or not, include those on the perfect crystal, and any on an element, but not those behind its hull of competing phases."]}}